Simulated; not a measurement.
{"formula": "ThRhGa", "space_group": "P-62m", "property": "electric field gradients and quadrupole couplings", "method": {"name": "r²SCAN", "program": "dft", "known_error": "In our tests on 74 crystals, 83 quadrupole couplings of various elements lay typically 10% from the measured ones, and within 25% four times in five, though small ones can be far off."}, "notes": ["The gradients are for atoms at rest. Vzz is the tensor's principal value of largest size. A coupling is the size of eQVzz/h, for the isotope's tabulated quadrupole moment Q (Stone, IAEA, INDC(NDS)-0833, 2021). A site's number counts its element's sites in the structure's order.", "Spin–orbit coupling is left out, which can move the gradients at and beside Th. In our tests it moved some heavy elements' by next to nothing, and Bi's in Bi₂Se₃ by over half.", "We haven't compared a gradient at Th with measurement, so the known error doesn't cover it."], "caution": "Some of these results are doubtful; see the notes after them.", "values": {"sites": {"Th": {"Vzz_1e21_V_per_m2": 26.6, "asymmetry": 0.56, "isotope": "229Th", "quadrupole_coupling_size_MHz": 2002, "highest_NQR_line_MHz": 570}, "Rh1": {"Vzz_1e21_V_per_m2": -4.6, "asymmetry": 0.0}, "Rh2": {"Vzz_1e21_V_per_m2": 14.2, "asymmetry": 0.0}, "Ga": {"Vzz_1e21_V_per_m2": -5.66, "asymmetry": 0.23, "Vzz_axis": "along c", "isotope": "69Ga", "quadrupole_coupling_size_MHz": 23.4, "highest_NQR_line_MHz": 11.8}}}, "structure": {"cell": {"a": 7.183, "c": 4.092}, "sites": [["Th", "3f", 0.4154, 0, 0], ["Rh", "1a", 0, 0, 0], ["Rh", "2d", "1/3", "2/3", 0.5], ["Ga", "3g", 0.7664, 0, 0.5]], "relaxed_in": "r²SCAN", "starting_structure": "a calculated one from the Materials Project"}, "ground_state": {"method": "r²SCAN", "program": "dft", "energy_above_hull_meV_per_atom": 0, "magnetic_order": "none"}, "notes_on_the_results": {"notes": ["By Löwdin's projections, Ga's p orbital along the axis of Vzz holds 0.82 electrons, and the two across it 0.71 each on average. These counts move charge from anions to cations, so they compare only between sites with like neighbours, and to about 0.03 electron. In our tests an imbalance of under 0.2 electron followed the gradient poorly.", "At Th, Rh1 and Rh2, a coarser mesh of k-points may change the gradient by up to a quarter, or by 0.04 × 10²¹ V/m² where it is small."]}, "run_times": {"this_property": ["r²SCAN single point with electric field gradients (9 atoms, 2,880 k-points): 30 s on 16 vCPUs (AMD EPYC).", "r²SCAN single point with electric field gradients (9 atoms, 1,296 k-points): 48 s on 4 vCPUs (AMD EPYC).", "r²SCAN single point (9 atoms, 588 k-points): 37 s on 4 vCPUs (AMD EPYC).", "Together these used 14 vCPU-minutes."]}}